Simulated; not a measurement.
{"formula": "Er2Ge2O7", "space_group": "P4_12_12", "property": "orbital make-up of the electronic states", "method": {"name": "r²SCAN, with Löwdin's projections of the states", "program": "our DFT code", "known_error": "In our tests on 61 crystals, our DFT code and VASP agreed within 0.05 eV on a centre and 1 point on a share nine times in ten, but another choice of orbitals often changes a share by 10 to 60% of itself, and typically moves a centre by 0.1 eV, or by 0.3 for an early metal's d and 0.7 for a metal's p."}, "notes": ["Our DFT code projects the states on free atoms' orbitals, made orthogonal by Löwdin's method, and our own script averages over energy, so counts and shares are approximate.", "A shell's centre is the mean energy of the middle 80% of its filled states, over all its element's atoms, and its marks are the means around their 10% and 90% points. Its count includes its share of the bonds, so a formally empty shell has one too.", "What a shell has below the lowest energy that is counted, as in the 2s bands of N, O and F, is left out, so its count can be short.", "Energies are from the valence-band top, and states are counted down to −12 eV, or −17 for Ge 4s. A shell may have gaps between its marks, so its centre is a mean and needn't be a level. Weight in a distant band can pull a mark far out, and the centre too.", "The shares of the highest filled and the lowest empty state are means over any states that are degenerate with them. Those within 0.3 eV can differ, since a flatter band nearby can outweigh that state.", "The d shell of Er is wide enough to take in part of the neighbours' states, so its weight in the filled states can be too high.", "The remaining notes are on the crystal's structure and ground state.", "A real form can lie above another if it is made at high pressure or temperature. DFT can also misrank two forms, as r²SCAN puts rutile above anatase, and hcp Co above bcc.", "Er is calculated as trivalent, with its 4f electrons held in the core, so their moment and levels are left out. Its PAW file is pslibrary's, regenerated with an added f projector that was set by agreement with VASP.", "The gap in r²SCAN is usually too narrow, but the 4f levels that are left out, above all Pr's and Tb's, can really lie inside a wide gap, and make the real one narrower still."], "caution": "Some of these results are doubtful; see the notes after them.", "values": {"filled_shells": {"Er 5d": {"electrons_per_atom": 1.1, "centre_eV": -2.38, "lower_mark_eV": -4.6, "upper_mark_eV": -0.8}, "Ge 4s": {"electrons_per_atom": 0.5, "centre_eV": -6.58, "lower_mark_eV": -7.7, "upper_mark_eV": -4.7}, "Ge 4p": {"electrons_per_atom": 1.0, "centre_eV": -3.51, "lower_mark_eV": -4.7, "upper_mark_eV": -1.9}, "O 2p": {"electrons_per_atom": 5.0, "centre_eV": -1.8, "lower_mark_eV": -4.6, "upper_mark_eV": -0.3}}, "shares_within_0.3_eV_of_the_valence_band_top_percent": {"O 2p": 96, "Er 5d": 2, "the rest": 2}, "shares_within_0.3_eV_of_the_conduction_band_bottom_percent": {"Ge 4s": 29, "O 2p": 13, "Er 5d": 3, "Ge 4p": 2, "the rest": 53}, "shares_of_the_highest_filled_state_percent": {"O 2p": 96, "Er 5d": 3, "the rest": 1}, "shares_of_the_lowest_empty_state_percent": {"Ge 4s": 28, "O 2p": 11, "Er 5d": 2, "Ge 4p": 1, "the rest": 57}}, "structure": {"cell": {"a": 6.754, "c": 12.304}, "sites": [["Er", "8b", 0.1265, 0.3546, 0.1145], ["Ge", "8b", 0.1005, 0.151, 0.6315], ["O", "4a", 0.8041, 0.8041, 0], ["O", "8b", 0.0342, 0.0778, 0.872], ["O", "8b", 0.0645, 0.6623, 0.179], ["O", "8b", 0.1432, 0.3192, 0.2942]], "relaxed_in": "r²SCAN", "starting_structure": "a measured one from the Crystallography Open Database"}, "ground_state": {"method": "r²SCAN", "program": "our DFT code", "energy_above_hull_meV_per_atom": 16, "magnetic_order_without_4f_moments": "none"}, "notes_on_the_results": {"notes": ["The rest of the states lies in shells that aren't named, such as most elements' outer s, or in no orbital, as between the atoms. At the conduction-band bottom it is so large that the named shells are a poor description. Most metals' empty p shells aren't projected on, so their neighbours' counts and shares take in part of that weight.", "The remaining notes are on the crystal's structure and ground state.", "The crystal lies 16 meV per atom above another structure of this formula, one built by analogy with a form of Ho₂Ge₂O₇, in space group Fd-3m."]}, "run_times": {"this_property": ["Our DFT code, r²SCAN single point with density of states (44 atoms, 48 k-points, 320-point k-mesh for the density of states): 2.2 min on 16 vCPUs (AMD EPYC)."]}}